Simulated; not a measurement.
{"series": "Responses to fields and strains: ZrO2 with 2n Nd on cation sites and n anion vacancies, in a cell of 32 formula units, stress-free", "what_changes": "the number n", "about": "These values are gathered from the members' own records, and the series may have further members that aren't given here. A pair of members is compared in the methods that have both. The methods disagree on it if two put it in opposite orders, each by more than any stated margin, and it's otherwise too close to tell if one is within that margin. Signs are counted likewise. A percentage is null where the mean size is within the margin. Agreement between methods doesn't show that they're right.", "quantities": [{"quantity": "the polar phase's mean static permittivity", "methods_and_checks": ["DFT, for one domain at 0 K, from structures that the learned potential PET-MAD proposed. Each functional has its own relaxations. Against measurements, the static permittivity of stress-free cells in r²SCAN+rVV10 had errors of −31 to +145% (8 values) in HfO2 and its alloys and −11 to +27% (6 values) in ZrO2 and its alloys."], "members": [{"member": "n = 0 (Zr32O64)", "r²SCAN+rVV10": 25.0, "r²SCAN": 25.8, "PBEsol": 26.4, "LDA": 24.5, "HSE06": 24.8}, {"member": "n = 1 (Zr30Nd2O63)", "r²SCAN+rVV10": 25.8, "r²SCAN": 26.7, "PBEsol": 27.2, "LDA": 25.5, "HSE06": 25.7}, {"member": "n = 2 (Zr28Nd4O62)", "note": "In every method the polar cell lies 42% of the way from the pure phase to the tetragonal phase, so its piezoelectric constants can be far from an undistorted one's.", "r²SCAN+rVV10": 30.4, "r²SCAN": 31.0, "PBEsol": 32.6, "HSE06": 29.6}, {"member": "n = 3 (Zr26Nd6O61)", "note": "No value in r²SCAN+rVV10. It relaxed to a structure nearer to the tetragonal phase."}], "agreement": {"margin": 0.3, "all methods": {"on_each_member's_sign": {"agree": 3, "disagree": 0}, "on_each_pair's_order": {"agree": 3, "disagree": 0}}, "r²SCAN against r²SCAN+rVV10": {"on_each_member's_sign": {"agree": 3, "disagree": 0}, "on_each_pair's_order": {"agree": 3, "disagree": 0}, "mean_difference": 0.767, "mean_absolute_difference_as_percent_of_the_mean_size": 2.8, "mean_absolute_difference_in_changes_between_members_as_percent_of_their_mean_size": 5.6}, "PBEsol against r²SCAN+rVV10": {"on_each_member's_sign": {"agree": 3, "disagree": 0}, "on_each_pair's_order": {"agree": 3, "disagree": 0}, "mean_difference": 1.67, "mean_absolute_difference_as_percent_of_the_mean_size": 6.2, "mean_absolute_difference_in_changes_between_members_as_percent_of_their_mean_size": 14.8}, "HSE06 against r²SCAN+rVV10": {"on_each_member's_sign": {"agree": 3, "disagree": 0}, "on_each_pair's_order": {"agree": 3, "disagree": 0}, "mean_difference": -0.367, "mean_absolute_difference_as_percent_of_the_mean_size": 1.4, "mean_absolute_difference_in_changes_between_members_as_percent_of_their_mean_size": 13.0}, "LDA against r²SCAN+rVV10": {"on_each_member's_sign": {"agree": 2, "disagree": 0}, "on_each_pair's_order": {"agree": 1, "disagree": 0}, "mean_difference": -0.4, "mean_absolute_difference_as_percent_of_the_mean_size": 1.6, "mean_absolute_difference_in_changes_between_members_as_percent_of_their_mean_size": 25.0}}}, {"quantity": "the polar phase's e33, in C/m²", "methods_and_checks": ["DFT, for one domain at 0 K, from structures that the learned potential PET-MAD proposed. Each functional has its own relaxations. Signs are for an axis along the polarisation, as counted from the fluorite structure. This quantity wasn't checked against measurements in HfO2 or ZrO2."], "members": [{"member": "n = 0 (Zr32O64)", "r²SCAN+rVV10": -1.66, "r²SCAN": -1.48, "PBEsol": -1.56, "LDA": -1.78, "HSE06": -1.41}, {"member": "n = 1 (Zr30Nd2O63)", "r²SCAN+rVV10": -1.73, "r²SCAN": -1.51, "PBEsol": -1.61, "LDA": -1.87, "HSE06": -1.41}, {"member": "n = 2 (Zr28Nd4O62)", "note": "In every method the polar cell lies 42% of the way from the pure phase to the tetragonal phase, so its piezoelectric constants can be far from an undistorted one's.", "r²SCAN": -0.01, "PBEsol": 0.2, "HSE06": -0.04}, {"member": "n = 3 (Zr26Nd6O61)", "note": "No value in r²SCAN+rVV10. It relaxed to a structure nearer to the tetragonal phase."}]}, {"quantity": "the polar phase's d33 with its plane clamped, in pm/V", "methods_and_checks": ["DFT, for one domain at 0 K, from structures that the learned potential PET-MAD proposed. Each functional has its own relaxations. Signs are for an axis along the polarisation, as counted from the fluorite structure. This quantity wasn't checked against measurements in HfO2 or ZrO2."], "members": [{"member": "n = 0 (Zr32O64)", "r²SCAN+rVV10": -4.43, "r²SCAN": -3.9, "PBEsol": -4.29, "LDA": -4.76, "HSE06": -3.56}, {"member": "n = 1 (Zr30Nd2O63)", "r²SCAN+rVV10": -4.98, "r²SCAN": -4.29, "PBEsol": -4.73, "LDA": -5.34, "HSE06": -3.82}, {"member": "n = 2 (Zr28Nd4O62)", "note": "In every method the polar cell lies 42% of the way from the pure phase to the tetragonal phase, so its piezoelectric constants can be far from an undistorted one's.", "PBEsol": 0.53, "HSE06": -0.1}, {"member": "n = 3 (Zr26Nd6O61)", "note": "No value in r²SCAN+rVV10. It relaxed to a structure nearer to the tetragonal phase."}]}, {"quantity": "the tetragonal phase's mean static permittivity", "methods_and_checks": ["DFT, for one domain at 0 K, from structures that the learned potential PET-MAD proposed. Each functional has its own relaxations. Against measurements, the static permittivity of stress-free cells in r²SCAN+rVV10 had errors of −31 to +145% (8 values) in HfO2 and its alloys and −11 to +27% (6 values) in ZrO2 and its alloys."], "members": [{"member": "n = 0 (Zr32O64)", "r²SCAN+rVV10": 48.7, "r²SCAN": 56.8, "PBEsol": 51.5, "LDA": 40.2, "HSE06": 52.3}, {"member": "n = 1 (Zr30Nd2O63)", "note": "Its own record lists a doubt. In r²SCAN+rVV10 the tetragonal cell would deform if it were wholly free, so its permittivity is only that of a held cell. The other methods weren't tested for that.", "PBEsol": 46.2, "LDA": 37.2, "HSE06": 45.2}, {"member": "n = 2 (Zr28Nd4O62)", "r²SCAN+rVV10": 34.7, "r²SCAN": 39.1, "PBEsol": 36.6, "LDA": 31.7, "HSE06": 38.7}, {"member": "n = 3 (Zr26Nd6O61)", "note": "In r²SCAN+rVV10 it's nearer to the cubic phase than to the tetragonal one. In every method the tetragonal cell has distorted with the cell's own period, and only 37 to 43% of the Hf and Zr that could have eight bonds keep them. That can halve its permittivity.", "r²SCAN+rVV10": 33.4, "r²SCAN": 33.6, "PBEsol": 34.4, "LDA": 38.9, "HSE06": 31.7}]}, {"quantity": "the monoclinic phase's mean static permittivity", "methods_and_checks": ["DFT, for one domain at 0 K, from structures that the learned potential PET-MAD proposed. Each functional has its own relaxations. Against measurements, the static permittivity of stress-free cells in r²SCAN+rVV10 had errors of −31 to +145% (8 values) in HfO2 and its alloys and −11 to +27% (6 values) in ZrO2 and its alloys."], "members": [{"member": "n = 0 (Zr32O64)", "r²SCAN+rVV10": 19.8, "r²SCAN": 20.1, "PBEsol": 20.6, "LDA": 19.5, "HSE06": 19.2}, {"member": "n = 1 (Zr30Nd2O63)", "r²SCAN+rVV10": 20.2, "r²SCAN": 20.6, "PBEsol": 21.0, "LDA": 19.7, "HSE06": 19.8}, {"member": "n = 2 (Zr28Nd4O62)", "r²SCAN+rVV10": 20.2, "r²SCAN": 20.7, "PBEsol": 21.0, "LDA": 19.6, "HSE06": 20.0}, {"member": "n = 3 (Zr26Nd6O61)", "r²SCAN+rVV10": 20.9, "r²SCAN": 21.1, "PBEsol": 21.4, "LDA": 20.3, "HSE06": 20.2}], "agreement": {"margin": 0.2, "all methods": {"on_each_member's_sign": {"agree": 4, "disagree": 0}, "on_each_pair's_order": {"agree": 2, "disagree": 0, "too_close_to_tell": 4}}, "r²SCAN against r²SCAN+rVV10": {"on_each_member's_sign": {"agree": 4, "disagree": 0}, "on_each_pair's_order": {"agree": 5, "disagree": 0, "too_close_to_tell": 1}, "mean_difference": 0.35, "mean_absolute_difference_as_percent_of_the_mean_size": 1.7, "mean_absolute_difference_in_changes_between_members_as_percent_of_their_mean_size": 30.3}, "PBEsol against r²SCAN+rVV10": {"on_each_member's_sign": {"agree": 4, "disagree": 0}, "on_each_pair's_order": {"agree": 5, "disagree": 0, "too_close_to_tell": 1}, "mean_difference": 0.725, "mean_absolute_difference_as_percent_of_the_mean_size": 3.6, "mean_absolute_difference_in_changes_between_members_as_percent_of_their_mean_size": 27.3}, "LDA against r²SCAN+rVV10": {"on_each_member's_sign": {"agree": 4, "disagree": 0}, "on_each_pair's_order": {"agree": 3, "disagree": 0, "too_close_to_tell": 3}, "mean_difference": -0.5, "mean_absolute_difference_as_percent_of_the_mean_size": 2.5, "mean_absolute_difference_in_changes_between_members_as_percent_of_their_mean_size": 30.3}, "HSE06 against r²SCAN+rVV10": {"on_each_member's_sign": {"agree": 4, "disagree": 0}, "on_each_pair's_order": {"agree": 4, "disagree": 0, "too_close_to_tell": 2}, "mean_difference": -0.475, "mean_absolute_difference_as_percent_of_the_mean_size": 2.3, "mean_absolute_difference_in_changes_between_members_as_percent_of_their_mean_size": 51.5}}}]}